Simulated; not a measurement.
{"material": "amorphous SiO₂/largely crystalline HfO₂ with an oxide layer of 50% V and 50% Y", "family": "dipole layers between amorphous silica and largely crystalline hafnia", "design": {"dopant": "V", "codopant": "Y", "share": 50}, "added_cations_1e14_per_cm2": {"V": 3.63, "Y": 3.63}, "method": "Learned potentials made this structure. NEP89 quenched the two films, and PET-MAD relaxed them, and then, with every mass set to 25 u, melted the middle of the stack at 5000 K, held it at 3200 K for 4.5 ps, cooled it to 1400 K in 9 ps and then to 100 K, and relaxed it. r²SCAN at 500 eV (PAW, Γ point, dipole correction) then relaxed it for up to 12 steps, towards 0.12 eV/Å. Atoms tagged 0 stayed where the potentials put them, and those tagged 2 moved as one body. The undoped stacks' and crystalline oxides' values were calculated beforehand in the DFT code, with the same PAW files. A threshold shift is the vacuum step of a blank, which is the same stack with a layer of HfO₂, less this stack's.", "check_against_measurements": "This method missed its check: for six elements, differences between mean shifts were 0.32 V off, where 0.25 was allowed and predicting no change gives 0.44. That supports a large change's direction, and not its size. The other quantities are unchecked. No measured shift was compared for V. Measured with Y alone, in other stacks: −0.14 V for 0.1 nm of its oxide, and −0.22 V for 0.7 nm (Zheng et al., IEEE Transactions on Electron Devices, 2022).", "limits": "There is no silicon channel, gate metal or fixed charge, and the layer was put at the interface by hand. The potentials have no explicit long-range electrostatics. PET-MAD's energies favour large dipoles more than r²SCAN's do, so it probably exaggerates differences between layers. The slab's free faces can set its gap. The melt's height is fixed by an assumed volume for each oxide, which the added thickness mostly repeats.", "note": "This is one small glass. Its step scatters from glass to glass by 0.6 to 1.2 V, depending on the layer, so only the mean of many is a prediction. A state's shares are as the DFT code divides it among the atoms, and another division would give other shares.", "zero_of_the_shifts": "The blank only adds HfO₂ to HfO₂, which should shift nothing, yet its vacuum step lies 0.26 ± 0.05 V from that of the stack with no layer, for an unknown cause. So the zero of these shifts is unsure by about that much, and those from the blank were mostly more negative than the measured ones. This layer's mean shift is negative from the blank and positive from the stack with no layer, so the calculation doesn't show which way it moves a threshold.", "threshold_shift_of_all_cells_V": {"mean": -0.261, "standard_error": 0.068, "cells": 127, "mean_from_the_stack_with_no_layer": 0.007}, "r2SCAN": {"vacuum_step_hafnia_less_silica_eV": -0.793, "slab_gap_eV": 2.013, "highest_filled_state_shares": {"O": 0.95, "Si": 0.03, "Hf": 0.0, "V": 0.0, "Y": 0.02}, "lowest_empty_state_shares": {"O": 0.22, "Si": 0.0, "Hf": 0.02, "V": 0.74, "Y": 0.01}, "threshold_shift_V": -0.157, "largest_force_left_eV_per_angstrom": 0.095, "dopants": {"V": {"effective_coordination_number": 3.69, "oxygen_bond_angstrom": 1.724, "share_of_its_oxygens_on_Si": 0.19, "share_of_its_oxygens_on_Hf": 0.56}, "Y": {"effective_coordination_number": 5.55, "oxygen_bond_angstrom": 2.27, "share_of_its_oxygens_on_Si": 0.58, "share_of_its_oxygens_on_Hf": 0.32}}, "Si_O_Si_bridges": 42, "oxygens_on_one_Si": 13, "O_O_bonds": 0}, "structure_from_the_learned_potentials": {"cell_angstrom": [10.5, 10.5, 30.0], "elements": "O O O O Si O O Si O O O Si O O Si O O Si O O O O O O O O O O Si O Si O Si O O Si O Si O O O O Si O Si O O Si O O Si Si Si O O Si O O O O O Si Si O Si Si O Si Si Si O O O O O O O O O O Hf Hf Hf Hf Hf O Hf O O Hf Hf O O O O O O O O Hf O O O Hf Hf O Hf O O Hf Hf O Hf O O Hf O O O O O O Hf O O Hf Hf Hf O O Hf Hf Hf O Hf O O O O O O O O O O O V O Y V Y Y O V O O O Y O O O O O O V O O O", "tags": "010000101011000010001100101101100111011101101010101010001111111000110110212121212221211122121222221122121221111222212111122112112111222211111221111111111111111111111111", "positions_angstrom": [[1.927, 1.31, 7.838], [6.769, 5.593, 9.755], [3.949, 4.829, 6.066], [0.362, 1.265, 5.717], [1.901, 1.433, 6.205], [4.692, 8.739, 5.582], [2.462, 2.232, 17.344], [2.369, 4.428, 6.196], [1.519, 4.045, 14.626], [0.579, 6.617, 7.64], [0.708, 3.869, 12.088], [3.122, 9.426, 15.659], [9.398, 4.539, 7.418], [5.057, 4.369, 8.267], [8.849, 8.543, 6.262], [2.846, 0.21, 5.69], [8.98, 10.029, 11.858], [0.757, 1.27, 8.954], [10.086, 7.746, 5.541], [2.122, 8.178, 6.061], [6.168, 8.264, 14.541], [3.117, 4.849, 17.099], [7.41, 8.107, 5.629], [7.438, 3.297, 8.643], [5.652, 3.144, 10.59], [5.612, 6.641, 6.876], [5.069, 10.406, 9.838], [2.93, 7.798, 11.646], [5.364, 5.053, 6.836], [5.666, 3.841, 17.183], [3.389, 6.194, 11.76], [6.166, 9.104, 7.701], [8.04, 3.655, 7.166], [2.6, 5.114, 10.737], [0.167, 5.018, 9.749], [8.536, 8.565, 9.325], [9.86, 1.13, 8.15], [1.531, 3.178, 13.31], [2.669, 0.594, 15.242], [1.178, 2.64, 9.838], [2.357, 2.89, 5.643], [7.948, 10.084, 9.559], [5.962, 6.863, 10.339], [6.804, 4.389, 6.355], [1.248, 4.127, 10.594], [1.598, 4.3, 7.652], [2.56, 8.767, 14.199], [5.981, 8.136, 6.393], [6.474, 10.496, 12.095], [1.528, 5.65, 5.442], [2.878, 1.175, 13.607], [9.491, 1.085, 6.562], [6.2, 4.045, 9.41], [8.904, 10.156, 6.111], [3.611, 9.394, 7.888], [0.962, 7.053, 6.123], [2.178, 9.684, 17.023], [9.894, 8.336, 10.149], [5.023, 6.277, 11.493], [0.65, 0.128, 10.124], [2.953, 10.488, 12.34], [7.538, 9.862, 11.129], [2.362, 8.973, 12.605], [8.875, 8.168, 7.836], [4.966, 9.235, 8.779], [0.256, 5.11, 8.156], [4.727, 9.914, 15.895], [4.718, 5.146, 17.154], [3.306, 9.262, 6.289], [10.387, 9.577, 11.105], [3.078, 2.679, 12.736], [8.444, 2.309, 6.342], [2.517, 6.481, 24.496], [2.484, 0.131, 20.909], [2.513, 1.232, 24.499], [4.105, 0.355, 18.865], [6.014, 8.921, 24.555], [6.421, 0.581, 18.024], [4.262, 1.271, 22.545], [3.559, 7.842, 16.12], [9.515, 5.11, 23.025], [4.265, 2.524, 24.129], [0.766, 7.773, 24.126], [9.394, 4.246, 19.202], [7.764, 7.774, 24.126], [8.833, 0.692, 18.503], [0.84, 6.81, 20.467], [8.049, 10.027, 16.071], [7.764, 1.274, 22.544], [0.765, 2.523, 24.127], [0.657, 1.607, 20.438], [2.515, 8.922, 24.558], [6.243, 8.244, 17.329], [0.766, 3.995, 22.738], [0.761, 1.273, 22.543], [2.515, 3.673, 24.556], [9.513, 6.478, 24.497], [7.762, 6.524, 22.542], [0.571, 3.093, 18.917], [2.513, 9.401, 19.278], [6.013, 6.48, 24.497], [9.515, 3.669, 24.55], [0.628, 6.825, 15.953], [2.517, 10.36, 23.03], [9.648, 9.325, 19.101], [6.014, 1.231, 24.499], [6.014, 5.11, 23.026], [6.852, 1.742, 15.832], [9.678, 5.368, 20.884], [7.754, 7.052, 20.518], [4.242, 1.602, 20.49], [7.764, 9.247, 22.739], [6.015, 10.36, 23.029], [9.515, 8.918, 24.55], [6.015, 3.672, 24.553], [7.828, 1.471, 20.322], [4.262, 6.521, 22.54], [9.254, 7.798, 17.671], [5.99, 0.131, 20.804], [2.576, 5.323, 20.593], [5.848, 5.34, 20.965], [4.264, 3.995, 22.739], [4.264, 7.772, 24.127], [4.275, 3.092, 19.043], [2.417, 2.633, 20.573], [7.765, 2.524, 24.127], [5.789, 9.364, 19.132], [6.164, 4.141, 19.329], [4.265, 9.245, 22.74], [2.538, 7.905, 20.814], [2.355, 3.988, 18.956], [4.25, 6.762, 20.418], [9.516, 10.36, 23.027], [0.768, 9.246, 22.74], [2.515, 5.11, 23.026], [7.764, 3.996, 22.738], [6.108, 2.604, 20.681], [9.583, 0.104, 20.849], [0.932, 0.366, 18.755], [0.902, 8.246, 18.941], [0.752, 5.656, 18.734], [9.515, 1.228, 24.499], [0.764, 6.521, 22.542], [4.108, 8.249, 18.928], [9.616, 7.91, 20.657], [7.302, 8.036, 10.565], [1.432, 0.925, 16.948], [10.476, 1.273, 16.372], [4.729, 1.394, 11.39], [10.27, 6.484, 17.328], [2.439, 5.897, 15.168], [6.314, 10.477, 14.392], [0.781, 9.045, 12.299], [7.848, 0.855, 16.964], [9.412, 2.675, 20.728], [5.9, 7.902, 20.673], [3.193, 5.774, 13.254], [4.74, 1.749, 17.047], [1.211, 1.592, 13.58], [4.968, 7.737, 9.44], [9.382, 5.064, 17.189], [4.608, 1.123, 13.734], [7.795, 3.002, 18.825], [7.724, 8.884, 19.438], [5.381, 7.855, 15.968], [4.876, 5.747, 18.67], [5.198, 6.047, 15.911], [7.712, 5.581, 19.193]]}, "structure_after_r2SCAN": {"cell_angstrom": [10.5, 10.5, 30.0], "elements": "O O O O Si O O Si O O O Si O O Si O O Si O O O O O O O O O O Si O Si O Si O O Si O Si O O O O Si O Si O O Si O O Si Si Si O O Si O O O O O Si Si O Si Si O Si Si Si O O O O O O O O O O Hf Hf Hf Hf Hf O Hf O O Hf Hf O O O O O O O O Hf O O O Hf Hf O Hf O O Hf Hf O Hf O O Hf O O O O O O Hf O O Hf Hf Hf O O Hf Hf Hf O Hf O O O O O O O O O O O V O Y V Y Y O V O O O Y O O O O O O V O O O", "tags": "010000101011000010001100101101100111011101101010101010001111111000110110212121212221211122121222221122121221111222212111122112112111222211111221111111111111111111111111", "positions_angstrom": [[1.927, 1.31, 7.838], [6.807, 5.582, 9.69], [3.949, 4.829, 6.066], [0.362, 1.265, 5.717], [1.901, 1.433, 6.205], [4.692, 8.739, 5.582], [2.531, 1.51, 17.308], [2.369, 4.428, 6.196], [1.8, 3.471, 14.578], [0.579, 6.617, 7.64], [0.866, 3.629, 12.092], [3.12, 8.798, 15.599], [9.398, 4.539, 7.418], [5.057, 4.369, 8.267], [8.849, 8.543, 6.262], [2.846, 0.21, 5.69], [9.073, 9.936, 11.881], [0.757, 1.27, 8.954], [10.086, 7.746, 5.541], [2.122, 8.178, 6.061], [6.167, 7.712, 14.406], [3.234, 4.155, 17.09], [7.41, 8.107, 5.629], [7.438, 3.297, 8.643], [5.679, 3.13, 10.594], [5.612, 6.641, 6.876], [5.068, 10.421, 9.826], [2.874, 7.43, 11.605], [5.364, 5.053, 6.836], [5.775, 3.152, 17.106], [3.484, 5.905, 11.727], [6.166, 9.104, 7.701], [8.04, 3.655, 7.166], [2.696, 4.892, 10.659], [0.215, 4.983, 9.766], [8.582, 8.542, 9.332], [9.86, 1.13, 8.15], [1.703, 2.749, 13.188], [2.607, -0.061, 15.202], [1.142, 2.608, 9.792], [2.357, 2.89, 5.643], [7.982, 10.045, 9.607], [6.008, 6.828, 10.322], [6.804, 4.389, 6.355], [1.287, 4.033, 10.581], [1.598, 4.3, 7.652], [2.504, 8.146, 14.171], [5.981, 8.136, 6.393], [6.524, 10.313, 12.15], [1.528, 5.65, 5.442], [2.989, 0.712, 13.676], [9.491, 1.085, 6.562], [6.204, 4.034, 9.403], [8.904, 10.156, 6.111], [3.611, 9.394, 7.888], [0.962, 7.053, 6.123], [2.196, 8.979, 16.974], [9.96, 8.307, 10.11], [5.099, 6.164, 11.454], [0.689, 0.107, 10.116], [3.239, 9.997, 12.505], [7.626, 9.758, 11.177], [2.408, 8.586, 12.618], [8.875, 8.168, 7.836], [4.966, 9.235, 8.779], [0.256, 5.11, 8.156], [4.729, 9.301, 15.8], [4.833, 4.459, 17.112], [3.306, 9.262, 6.289], [10.476, 9.519, 11.092], [3.179, 2.22, 12.548], [8.444, 2.309, 6.342], [2.634, 5.652, 24.444], [2.595, -0.664, 20.863], [2.63, 0.403, 24.447], [4.195, -0.412, 18.81], [6.131, 8.092, 24.502], [6.495, -0.182, 17.94], [4.378, 0.442, 22.492], [3.622, 7.228, 16.051], [9.632, 4.281, 22.972], [4.382, 1.695, 24.076], [0.883, 6.944, 24.074], [9.492, 3.435, 19.144], [7.88, 6.945, 24.074], [8.885, -0.156, 18.485], [0.936, 6.014, 20.417], [8.104, 9.324, 15.963], [7.881, 0.445, 22.492], [0.882, 1.694, 24.075], [0.763, 0.826, 20.412], [2.632, 8.092, 24.506], [6.307, 7.595, 17.18], [0.883, 3.166, 22.686], [0.878, 0.443, 22.49], [2.632, 2.844, 24.504], [9.63, 5.649, 24.444], [7.879, 5.694, 22.49], [0.675, 2.31, 18.898], [2.614, 8.628, 19.234], [6.13, 5.651, 24.444], [9.632, 2.84, 24.498], [0.715, 6.006, 15.854], [2.634, 9.531, 22.977], [9.718, 8.492, 19.081], [6.131, 0.402, 24.447], [6.131, 4.281, 22.973], [6.967, 1.067, 15.847], [9.817, 4.54, 20.827], [7.815, 6.226, 20.474], [4.353, 0.818, 20.434], [7.881, 8.418, 22.686], [6.132, 9.531, 22.977], [9.632, 8.089, 24.498], [6.132, 2.843, 24.501], [7.922, 0.678, 20.289], [4.379, 5.692, 22.487], [9.38, 6.942, 17.623], [6.122, -0.662, 20.735], [2.686, 4.535, 20.518], [5.992, 4.563, 20.906], [4.381, 3.165, 22.687], [4.381, 6.943, 24.074], [4.394, 2.315, 18.974], [2.537, 1.842, 20.511], [7.882, 1.695, 24.075], [5.89, 8.589, 19.067], [6.276, 3.354, 19.261], [4.382, 8.416, 22.688], [2.643, 7.114, 20.766], [2.456, 3.202, 18.891], [4.355, 5.99, 20.377], [9.633, 9.53, 22.975], [0.885, 8.417, 22.688], [2.632, 4.28, 22.974], [7.881, 3.167, 22.685], [6.21, 1.825, 20.631], [9.691, -0.712, 20.799], [1.019, -0.378, 18.713], [0.996, 7.49, 18.931], [0.853, 4.888, 18.651], [9.632, 0.398, 24.447], [0.881, 5.692, 22.49], [4.208, 7.478, 18.874], [9.687, 7.085, 20.624], [7.372, 7.973, 10.573], [1.459, 0.221, 16.939], [10.47, 0.571, 16.418], [4.884, 1.34, 11.457], [10.361, 5.628, 17.226], [2.649, 5.316, 15.14], [6.324, 9.964, 14.398], [0.882, 8.92, 12.235], [7.966, 0.114, 16.929], [9.503, 1.866, 20.683], [5.986, 7.133, 20.64], [3.362, 5.352, 13.18], [4.827, 1.054, 16.977], [1.355, 1.168, 13.492], [5.009, 7.756, 9.484], [9.488, 4.19, 17.115], [4.637, 0.911, 14.042], [7.897, 2.188, 18.76], [7.8, 8.006, 19.329], [5.432, 7.221, 15.836], [5.048, 5.029, 18.625], [5.21, 5.395, 15.841], [7.836, 4.774, 19.134]]}, "run_times": ["melt and quench of 2 cells with the learned potential PET-MAD, 64 runs (168 atoms): 2,280 to 5,525 s each on 4 vCPUs (AMD EPYC, Intel Xeon).", "r²SCAN relaxation, 128 runs (168 atoms): 89 to 735 s each on 16 vCPUs (AMD EPYC, Intel Xeon).", "HSE06 single point, 4 runs (168 atoms): 454 to 712 s each on 16 vCPUs (AMD EPYC)."]}